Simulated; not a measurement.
{"formula": "Ta5Fe4Ru", "space_group": "P4/mmm", "property": "electric field gradients and quadrupole couplings", "method": {"name": "r²SCAN", "program": "dft", "known_error": "In our tests on 74 crystals, none a known magnet or with a U, 83 quadrupole couplings lay typically 10% from the measured ones, but small ones can be far off, and in four salts with nearly degenerate d orbitals Fe's Mössbauer splittings were mostly 1.6 to 3 times too large."}, "notes": ["The gradients are for atoms at rest. Vzz is the tensor's principal value of largest size. A coupling is the size of eQVzz/h, for the isotope's tabulated quadrupole moment Q (Stone, IAEA, INDC(NDS)-0833, 2021). A site's number counts its element's sites in the structure's order.", "Spin–orbit coupling is left out, which can move the gradients at and beside Ta. In our tests it moved some heavy elements' by next to nothing, and Bi's in Bi₂Se₃ by over half.", "The gradients are those of the magnetic state, whose order, uneven filling of the orbitals or slight distortion can give a site a gradient or an asymmetry that the structure's symmetry forbids. Where it makes a site's atoms differ, the largest is given. An NQR line leaves out the hyperfine field of that order, which would split it.", "The remaining notes are on the crystal's structure and ground state.", "r²SCAN puts the magnetic metals Cr, Fe and Co too low in energy beside many of their compounds, so one that has been made can seem unstable, most of all where that element is among its competing phases.", "r²SCAN can give a metal moments that are too large, or that the real one lacks, and can choose the wrong order."], "structure": {"cell": {"a": 3.079, "c": 15.477}, "sites": [["Ta", "1a", 0, 0, 0], ["Ta", "2g", 0, 0, 0.1967], ["Ta", "2g", 0, 0, 0.3934], ["Fe", "2h", 0.5, 0.5, 0.0983], ["Fe", "2h", 0.5, 0.5, 0.2983], ["Ru", "1d", 0.5, 0.5, 0.5]], "relaxed_in": "r²SCAN", "starting_structure": "a calculated one from the Alexandria database"}, "values": {"sites": {"Ta1": {"Vzz_1e21_V_per_m2": -0.56, "asymmetry": 0.0, "isotope": "181Ta", "quadrupole_coupling_size_MHz": 42.9, "highest_NQR_line_MHz": 9.2}, "Ta2": {"Vzz_1e21_V_per_m2": -2.28, "asymmetry": 0.0, "isotope": "181Ta", "quadrupole_coupling_size_MHz": 174, "highest_NQR_line_MHz": 37.4}, "Ta3": {"Vzz_1e21_V_per_m2": 2.41, "asymmetry": 0.0, "isotope": "181Ta", "quadrupole_coupling_size_MHz": 184, "highest_NQR_line_MHz": 39.5}, "Fe1": {"Vzz_1e21_V_per_m2": -0.23, "asymmetry": 0.0}, "Fe2": {"Vzz_1e21_V_per_m2": 1.22, "asymmetry": 0.0}, "Ru": {"Vzz_1e21_V_per_m2": -0.8, "asymmetry": 0.0, "Vzz_axis": "along c", "isotope": "101Ru", "quadrupole_coupling_size_MHz": 8.89, "highest_NQR_line_MHz": 2.67}}}, "ground_state": {"method": "r²SCAN", "program": "dft", "energy_above_hull_meV_per_atom": 41, "magnetic_order": "ferromagnetic"}, "notes_on_the_results": {"notes": ["By Löwdin's projections, Ru's d orbitals hold 7.34 electrons, and dxy + dx²−y² − (dxz + dyz)/2 − dz² is +0.05, with z along the axis of Vzz. These counts move charge from anions to cations, so they compare only between sites with like neighbours, and to about 0.03 electron. A positive imbalance makes Vzz more positive, but uneven p orbitals, which aren't counted, often outweigh it.", "At Ta1, Ta2, Ta3, Fe1 and Fe2, a coarser mesh of k-points may change the gradient by up to a quarter, or by 0.04 × 10²¹ V/m² where it is small."]}, "run_times": {"this_property": ["r²SCAN single point with electric field gradients, 2 runs (10 atoms, spin-polarised): 59 s (1,350 k-points) and 93 s (2,704 k-points) on 16 vCPUs (AMD EPYC).", "r²SCAN single point (10 atoms, 576 k-points, spin-polarised): 96 s on 4 vCPUs (AMD EPYC).", "Together these used 47 vCPU-minutes."]}}